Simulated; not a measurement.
{"formula": "BaFe4InO7", "space_group": "P2_1", "property": "effective masses", "method": {"name": "r²SCAN+U without spin–orbit coupling or phonons, as the bare bands' conductivity masses, averaged over each edge's carriers at 300 K", "program": "The DFT code and BoltzTraP2 26.3.1"}, "notes": ["A carrier's mass is the harmonic mean over directions.", "The distance to the next band is the least at one k-point, among the states within 0.1 eV of the edge.", "A density-of-states mass is that of one band with both spins which would hold as many carriers.", "Spin–orbit coupling on its heavy atoms can change the masses markedly.", "The moments are held in their order, which a real crystal may have lost at 300 K. Another order, even of nearly the same energy, can halve or double a heavy mass.", "Values are capped at 50 mₑ. A heavier mass is only rough, and the interpolation's noise can make it far too light.", "These masses can depend strongly on the U, and with the same U two codes differed by a quarter in one of our tests. Real carriers in such a crystal may hop as small polarons, which are left out.", "Coordinates of k are in the reciprocal axes of the conventional cell.", "The remaining notes are on the crystal's structure and ground state.", "In our tests on oxides, the gap in r²SCAN with a U missed measured ones by 0.5 eV on average, and was about as often too wide as too narrow.", "r²SCAN+U can choose the wrong magnetic order, or give one to a crystal that really has none.", "With a U, an order of the d orbitals can distort a crystal far more than it really does."], "caution": "Some of these results are doubtful; see the notes after them.", "values": {"electron_mass_mₑ": 0.4, "electron_masses_by_direction_mₑ": {"at 11° from the normal to the ab plane": 0.39, "along b": 0.4, "at 11° from a": 0.42}, "electron_density_of_states_mass_mₑ": 0.25, "effective_density_of_conduction_states_at_300_K_per_cm3": 3.1e+18, "conduction_bottom_at": "Γ", "distance_to_the_next_conduction_band_of_its_spin_eV": 1.24, "distance_to_the_conduction_bottom_of_the_other_spin_eV": 0.16, "hole_mass_mₑ": 24, "hole_masses_by_direction_mₑ": {"along b": 12, "at 19° from the normal to the ab plane": 42, "at 19° from a": "over 50"}, "hole_density_of_states_mass_mₑ": 16, "effective_density_of_valence_states_at_300_K_per_cm3": 1.6e+21, "valence_top_at": "near k = (0.29, 0, −0.3)", "distance_to_the_next_valence_band_of_its_spin_eV": 0.0, "distance_to_the_valence_top_of_the_other_spin_eV": 0.02}, "structure": {"cell": {"a": 6.211, "b": 8.991, "c": 6.247, "beta": 90.75}, "sites": [["Ba", "2a", 0.2363, 0, 0.271], ["Fe", "2a", 0.0023, 0.8733, 0.758], ["Fe", "2a", 0.2441, 0.6266, 0.9932], ["Fe", "2a", 0.2646, 0.6269, 0.5052], ["Fe", "2a", 0.4774, 0.8704, 0.7836], ["In", "2a", 0.2495, 0.2472, 0.7424], ["O", "2a", 0.0285, 0.7572, 0.4761], ["O", "2a", 0.0565, 0.2245, 0.0253], ["O", "2a", 0.2264, 0.4961, 0.7418], ["O", "2a", 0.2456, 0.0065, 0.7157], ["O", "2a", 0.2622, 0.5044, 0.2616], ["O", "2a", 0.4615, 0.7773, 0.0614], ["O", "2a", 0.4673, 0.2286, 0.466]], "relaxed_in": "r²SCAN+U (U = 2.5 eV on Fe)", "starting_structure": "a calculated one from the Materials Cloud three-dimensional crystals database, as copied in the data set Massive Atomic Diversity"}, "ground_state": {"method": "r²SCAN+U", "program": "dft", "energy_above_hull_meV_per_atom": 41, "magnetic_order": "ferrimagnetic"}, "notes_on_the_results": {"notes": ["Holes, whose edge lies at a point near k = (0.29, 0, −0.3): 11.8 mₑ along b, 41.7 at 19° from the normal to the ab plane and 70 at 19° from a, with a harmonic mean of 24.4. Their density-of-states mass, that of one band with both spins which would hold as many carriers as all their valleys do, is 16.1 mₑ. At the edge's own wavevector, the next band of its spin lies 0.10 eV lower. Among the states within 0.1 eV of the edge, that vertical distance falls to zero. The other spin's edge lies about 0.02 eV lower.", "HSE06 puts the valence top at Γ, so the holes' masses may differ from these.", "The remaining notes are on the crystal's structure and ground state.", "The crystal's relaxation began in space group F-43m with 13 atoms in the primitive cell, and didn't keep that symmetry.", "The lowest calculated mixture of competing phases rests on the fitted energy of Fe, with which that metal's compounds are usually off by 0.1 eV for each of its atoms, and seldom by over 0.3. Alloys and other metal-rich compounds of Fe are left out in r²SCAN+U, and one of them might lower the mixture."], "on_the_method": {"known_error": "We have no test on magnets or on bands as narrow as its holes', whose masses depend strongly on the functional and the U, and whose real carriers often hop as small polarons."}}, "run_times": {"this_property": ["r²SCAN+U single point with band energies, 7 runs (26 atoms, 108 k-points, spin-polarised): from 42 s (bands at 1 k-point) to 3.7 min (bands at 320 k-points) on 16 vCPUs (AMD EPYC), summing to 14 min.", "BoltzTraP2, band interpolation and Boltzmann transport (26 atoms, 8 bands, 508 irreducible k-points): 25 s on 4 vCPUs (AMD EPYC).", "Together these used 3.7 vCPU-hours."]}}